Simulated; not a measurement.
{"formula": "InSb2Se", "space_group": "C2/m", "property": "electronic permittivity and Born charges", "method": {"name": "HSE06 perturbation theory, with the ions held, on the structure from r²SCAN+rVV10", "program": "dft", "known_error": "In our tests of HSE06 on 19 crystals without moments, the electronic permittivity was typically 2% from the measured one, and at worst 35% too low."}, "notes": ["HSE06, or a U, can also open a gap in a crystal that is really a metal, and an insulator's response then doesn't apply to it.", "The indices and the reflectance, at normal incidence, hold well below the gap and above the vibrations, and the polarisability is by Clausius and Mossotti's relation. A single permittivity is a mean over directions, and the single index and the reflectance follow from the mean electronic permittivity. The principal indices are listed lowest first, and the birefringence is their spread.", "Tensors have x along a and y in the plane of a and b, and a Born tensor is that of the atom at its site's listed position, with a row for each direction of the field. An element's sites are numbered in the structure's order.", "The structure's stability wasn't tested in HSE06.", "The remaining notes are on the crystal's structure and ground state.", "The ground state's two gaps alone don't show whether spin–orbit coupling has inverted the bands."], "caution": "Some of these results are doubtful; see the notes after them.", "values": {"electronic_permittivity": 13.2, "refractive_index": 3.64, "principal_refractive_indices": [3.211, 3.548, 4.093], "birefringence": 0.882, "reflectance_below_the_gap": 0.323, "electronic_polarisability_Å3_per_formula_unit": 23.9, "electronic_permittivity_tensor": [[16.1, 0, 2.0], [0, 12.6, 0], [2.0, 0, 11.0]], "born_charges_e": [{"site": "In", "mean": 2.74, "tensor": [[1.65, 0, 1.04], [0, 3.21, 0], [0.72, 0, 3.36]]}, {"site": "Sb1", "mean": -0.22, "tensor": [[0.12, 0, -0.92], [0, -0.28, 0], [-0.44, 0, -0.49]]}, {"site": "Sb2", "mean": 0.02, "tensor": [[0.1, 0, 0.49], [0, 0.1, 0], [0.31, 0, -0.14]]}, {"site": "Se", "mean": -2.54, "tensor": [[-1.86, 0, -0.61], [0, -3.02, 0], [-0.59, 0, -2.73]]}]}, "structure": {"cell": {"a": 14.189, "b": 4.156, "c": 9.958, "beta": 121.7}, "sites": [["In", "4i", 0.1272, 0, 0.3783], ["Sb", "4i", 0.1038, 0, 0.8518], ["Sb", "4i", 0.3851, 0, 0.9432], ["Se", "4i", 0.3334, 0, 0.4295]], "relaxed_in": "r²SCAN+rVV10", "starting_structure": "a calculated one from the Alexandria database"}, "ground_state": {"method": "r²SCAN+rVV10", "program": "dft", "energy_above_hull_meV_per_atom": 63, "magnetic_order": "none"}, "notes_on_the_results": {"notes": ["Light that passes straight through the layers has indices of 3.391 and 3.548, which differ by 0.157.", "The crystal has no gap in r²SCAN+rVV10, and a separate run found one of 0.21 eV in HSE06. Band gap in HSE06, with spin–orbit coupling: 0.17 eV, against 0.21 eV without it. With it the least direct gap is 0.75 eV.", "Where the gap without exact exchange is narrow or closed, as it is here, HSE06's electronic permittivity can be far off.", "The remaining notes are on the crystal's structure and ground state.", "The crystal's relaxation moved far from the starting structure.", "The crystal's relaxation began in space group P-1 with 8 atoms in the primitive cell, and ended within 0.03 Å of the higher symmetry of space group C2/m.", "The ground state's bands, in r²SCAN+rVV10, touch or overlap only slightly, and that functional can close a real gap."]}, "run_times": {"this_property": ["HSE06 single point (8 atoms, 36 k-points): 27 s on 16 vCPUs (Intel Xeon).", "HSE06 DFPT permittivity and Born charges with their ground state (8 atoms, 36 k-points, 1,280-point non-uniform k-mesh for the field's response in a reduced basis, 12-point k-mesh for the exact exchange in that response): 42 min on 32 vCPUs (Intel Xeon).", "Together these used 23 vCPU-hours."]}}